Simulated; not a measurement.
{"formula": "BaFe2Al9", "space_group": "P6/mmm", "property": "magnetocrystalline anisotropy and orbital moments", "method": {"name": "r²SCAN with spin–orbit coupling, in the projected form, by second variation, summed by tetrahedra", "program": "dft", "known_error": "On 20 ferromagnetic metals in our tests, given their measured structures and orders, it had the measured easy direction for 16 and the anisotropy constant within a factor of two for 10, but another order can reverse its sign. r²SCAN has no unique form for spins that can tilt. On 60 random magnets with small cells, in the DFT code but with smearing, older PAW data and coarser k-meshes, the spin–orbit part in its multicollinear form, which we trust less, differed from the projected form's by a median of 21%, and had the other sign for 6. In the projected form, second variation came within 10% of self-consistent runs for 56 of the 58 of those that had both."}, "notes": ["In the calculated order, spins are opposed in all of the Fe–Fe pairs at 3.94 Å and in none at 4.61 Å. The real crystal's pattern can be another.", "The anisotropy is for 0 K, and includes the dipolar energy. We haven't tested the orbital moments against measurements.", "The remaining notes are on the crystal's structure and ground state.", "r²SCAN can give a metal moments that are too large, or that the real one lacks, and can choose the wrong order."], "structure": {"cell": {"a": 7.979, "c": 3.936}, "sites": [["Ba", "1a", 0, 0, 0], ["Fe", "2c", "1/3", "2/3", 0], ["Al", "3f", 0.5, 0, 0], ["Al", "6m", 0.2169, 0.4338, 0.5]], "relaxed_in": "r²SCAN", "starting_structure": "a calculated one from the Materials Project"}, "values": {"anisotropy_constant_MJ_per_m3": 0.036, "anisotropy_energy_meV_per_magnetic_atom": 0.025, "easy_axis": "c", "direction_is_clear_of_the_k_point_error": true, "orbital_moments_μB": {"spins along c": {"Fe": 0.024}, "spins along a": {"Fe": 0.034}}}, "ground_state": {"method": "r²SCAN", "program": "dft", "energy_above_hull_meV_per_atom": 0, "magnetic_order": "antiferromagnetic"}, "notes_on_the_results": {"notes": ["Spin–orbit coupling is added to the collinear state by second variation. In r²SCAN the spin moments within atomic spheres are Ba ±0.04, Fe ±1.21 μB.", "The easy axis is c. Spins at right angles to it, along a, cost 0.0246 meV per magnetic atom more, so K = 0.0363 MJ/m³, to within about 0.0072 from the k-points and how they are summed.", "In meV per magnetic atom, the energy along a less that along c is made of +0.0392 from spin–orbit coupling in second variation with smearing, −0.0098 from removing the smearing and −0.0048 from the dipolar fields between the atoms (without a sample's shape). Half the change in each element's spin–orbit energy is Ba −0.0135, Fe +0.0586, Al −0.0067. That splits what two elements cause together equally between them, and would add up to the first part if second order were exact.", "Orbital moments are means over a site's atoms, projected on orthogonalised (Löwdin) atomic orbitals, in second variation, and positive where parallel to the atom's spin.", "The dipolar part is summed over the spin density of the run without spin–orbit coupling. It leaves out each atom's field on itself, taking an atom to be all the points that lie nearest to it. With touching spheres as the atoms, it would be −0.0052 meV per magnetic atom, in place of −0.0048.", "In its projected form, r²SCAN sees the spin density only along the direction that is being tested, so a tilt of the spins away from that direction has no exchange field.", "The finest k-mesh has 1,000 points. The directions' energies are summed on it by tetrahedra, which have no smearing but converge more slowly with the k-mesh. The density, the spin and orbital moments and the elements' shares have a Gaussian smearing of 0.1 eV. The PAW data and the cutoff, of 561 eV, are the defaults of the DFT code."]}, "run_times": {"this_property": ["r²SCAN single point (24 atoms, 5×5×5 k-mesh, spin-polarised): 64 s on 4 vCPUs (Intel Xeon).", "NumPy and SciPy, dipolar sum over the spin density: 39 s on 4 vCPUs (Intel Xeon).", "r²SCAN single point with force-theorem magnetic anisotropy, continued from the converged state (24 atoms, 5×5×5 k-mesh, 10×10×10 k-mesh for the non-self-consistent bands, spin-polarised): 13 min on 4 vCPUs (Intel Xeon).", "Together these used 58 vCPU-minutes."]}}